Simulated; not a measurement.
{"formula": "Hf2AgAu", "space_group": "Pmma", "property": "plasma frequency and Fermi velocity", "method": {"name": "r²SCAN", "program": "The DFT code and BoltzTraP2 26.3.1", "known_error": "In our tests on 28 metals, its plasma frequencies missed the measured ones by 13% in the median and were mostly too high, most of all in the magnets Fe and FeSn, at 1.7 and 2.6 times the measured."}, "notes": ["BoltzTraP2 interpolated the bands from 1500 irreducible k-points. The sums over the Fermi surface are at 300 K, without spin–orbit coupling. The plasma frequency is Drude's, unscreened. All electrons are taken to have one mean free path λ, which isn't calculated. Correlations that make electrons heavier are left out."], "structure": {"cell": {"a": 4.884, "b": 4.883, "c": 6.463}, "sites": [["Hf", "2e", 0.25, 0, 0.1413], ["Hf", "2f", 0.25, 0.5, 0.8516], ["Ag", "2e", 0.25, 0, 0.6147], ["Au", "2f", 0.25, 0.5, 0.3732]], "relaxed_in": "r²SCAN", "starting_structure": "a calculated one from the Open Quantum Materials Database"}, "values": {"plasma_frequency_eV": 3.76, "rms_fermi_velocity_1e5_m_per_s": 4.56, "resistivity_times_mean_free_path_1e-16_ohm_m2": 17.4, "lowest_plasma_frequency_eV": 3.03, "highest_plasma_frequency_eV": 4.27, "resistivity_times_mean_free_path_along_best_axis_1e-16_ohm_m2": 13.9, "resistivity_times_mean_free_path_along_worst_axis_1e-16_ohm_m2": 25.5}, "ground_state": {"method": "r²SCAN", "program": "dft", "energy_above_hull_meV_per_atom": 0, "magnetic_order": "none"}, "notes_on_the_results": {"notes": ["The plasma frequency is 4.27 eV along a, 3.87 along b and 3.03 along c, with a root mean square of 3.76. On their own k-mesh, these sums have 0.50 states per eV and atom at the Fermi level.", "The resistivity times λ is 13.9 × 10⁻¹⁶ Ω m² along a, 16.3 along b and 25.5 along c, with a harmonic mean of 17.4."]}, "run_times": {"this_property": ["r²SCAN single point with band energies (8 atoms, 300 k-points, bands at 96 k-points): 19 s on 4 vCPUs (Intel Xeon).", "r²SCAN single point with band energies, 6 runs (8 atoms, 300 k-points): from 7 s (bands at 240 k-points) to 49 s (bands at 1,500 k-points) on 16 vCPUs, summing to 2.2 min.", "BoltzTraP2, band interpolation and Boltzmann transport, 4 runs (8 atoms, 4 bands): from 4 s (96 irreducible k-points) to 13 s (1,500 irreducible k-points) on 4 vCPUs, summing to 31 s.", "Together these used 39 vCPU-minutes."]}}